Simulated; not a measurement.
{"formula": "Ca6IrSb2", "space_group": "P-62m", "property": "a calculation that gave no result", "of": {"calculation": "magnetocrystalline anisotropy", "settings": {"functional": "r2SCAN", "self-consistent": false}}, "method": {"name": "magnetocrystalline anisotropy, for the crystal as relaxed in r²SCAN+rVV10", "program": "dft"}, "notes": ["The remaining notes are on the crystal's structure and ground state.", "r²SCAN+rVV10 can give a metal moments that are too large, or that the real one lacks, and can choose the wrong order."], "structure": {"cell": {"a": 8.153, "c": 4.5}, "sites": [["Ca", "3f", 0.3981, 0, 0], ["Ca", "3g", 0.7601, 0, 0.5], ["Ir", "1a", 0, 0, 0], ["Sb", "2d", "1/3", "2/3", 0.5]], "relaxed_in": "r²SCAN+rVV10", "starting_structure": "a calculated one from the Alexandria database"}, "ground_state": {"method": "r²SCAN+rVV10", "program": "dft", "energy_above_hull_meV_per_atom": 31, "magnetic_order": "antiferromagnetic"}, "notes_on_the_results": {"notes": ["The anisotropy is not settled, since the spins' response to spin–orbit coupling could not be solved.", "The remaining notes are on the crystal's structure and ground state.", "Spin–orbit coupling takes the ground state's density of states at the Fermi level from 0.42 to 0.32 per eV per atom."]}, "run_times": {"this_calculation": ["r²SCAN single point with force-theorem magnetic anisotropy, stopped by an error, 2 runs (18 atoms, 100 k-points, spin-polarised): 2.0 to 3.1 min each on 16 vCPUs (AMD EPYC)."]}}